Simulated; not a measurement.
{"formula": "Li4Sc3SbS8", "space_group": "R-3m", "property": "band gap", "method": {"name": "HSE06, without phonons or spin–orbit coupling, but for the values that name the coupling", "program": "dft", "known_error": "In our tests on 150 semiconductors to which it gave 1 to 4 eV, HSE06 missed the measured gap by 0.3 eV on average, and was up to about 1 eV too narrow in ionic ones."}, "notes": ["Whether the gap is direct is left open, since the calculated cell is nearly 4 copies of a smaller one, whose bands it folds together.", "The change that spin–orbit coupling makes to the gap is from HSE06 made self-consistent with it."], "structure": {"cell": {"a": 7.509, "c": 18.273}, "sites": [["Li", "3a", 0, 0, 0], ["Li", "9e", 0.5, 0, 0], ["Sc", "9d", 0.5, 0, 0.5], ["Sb", "3b", 0, 0, 0.5], ["S", "6c", 0, 0, 0.2462], ["S", "18h", 0.1613, 0.8387, 0.0858]], "relaxed_in": "r²SCAN", "starting_structure": "a calculated one from the Alexandria database"}, "values": {"band_gap_eV": 1.79, "gap_type": null, "least_direct_gap_eV": null, "band_gap_with_spin_orbit_eV": 1.79}, "ground_state": {"method": "r²SCAN", "program": "dft", "energy_above_hull_meV_per_atom": 22, "band_gap_eV": 1.27, "band_gap_with_spin_orbit_eV": 1.26, "magnetic_order": "none"}, "run_times": {"this_property": ["HSE06 single point, 2 runs (16 atoms): 9 s (16 k-points) and 47 s (4×4×4 k-mesh) on 16 vCPUs (Intel Xeon).", "HSE06+SOC single point (16 atoms, 16 k-points): 40 s on 16 vCPUs (AMD EPYC).", "Together these used 26 vCPU-minutes."]}}